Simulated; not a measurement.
{"formula": "Rb2LiSbBr6", "space_group": "Fm-3m", "property": "Bader charges", "method": {"name": "r²SCAN+rVV10, with Bader's analysis of the density", "program": "our DFT code", "known_error": "In our tests on over 100 crystals, our DFT code's and VASP's mean charges of an element differed by 0.01 e in the median, and by about 0.3 e at most, in perchlorates, where our DFT code's match a calculation with all the electrons."}, "notes": ["A Bader charge is not an oxidation state: in a salt it's usually smaller, and in an alloy it also counts how the atoms share the space.", "Our own script averages the atoms' charges, and gives any maximum of the density on a bond between two like atoms of a non-metal or metalloid to those atoms.", "The values leave out spin–orbit coupling.", "The remaining notes are on the crystal's structure and ground state.", "The gap of a halide in r²SCAN+rVV10 is typically 25 to 35% too narrow, by our tests."], "values": {"mean_charges_e": {"Rb": 0.88, "Li": 0.91, "Sb": 1.47, "Br": -0.69}, "mean_basin_volumes_Å3": {"Rb": 31.2, "Li": 3.8, "Sb": 19.3, "Br": 39.5}}, "structure": {"cell": {"a": 10.886}, "sites": [["Rb", "8c", 0.25, 0.25, 0.25], ["Li", "4a", 0, 0, 0], ["Sb", "4b", 0.5, 0.5, 0.5], ["Br", "24e", 0.2452, 0, 0]], "relaxed_in": "r²SCAN+rVV10", "starting_structure": "a calculated one from the Alexandria database"}, "ground_state": {"method": "r²SCAN+rVV10", "program": "our DFT code", "energy_above_hull_meV_per_atom": 27, "magnetic_order": "none"}, "run_times": {"this_property": ["Our DFT code, r²SCAN+rVV10 single point with Bader charges (10 atoms, 5×5×5 k-mesh): 26 s on 4 vCPUs (Intel Xeon)."]}}